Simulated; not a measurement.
{"formula": "LaV(PO4)2", "space_group": "C2/m", "property": "magnetic ground state among collinear orders", "method": {"name": "r²SCAN+U (U = 1 eV on V)", "program": "dft", "known_error": "On oxides and halides with a U in our tests, it told rightly whether a magnet has a net moment or is an antiferromagnet in 158 of 184, missed measured ordered moments by 0.3 μB on average, and gave an order to 10 of 11 that really have none. Its competing phases and elements may have used any of our builds. Put on one zero, their energies agreed within 0.13 meV per atom in nine of ten, but about one magnetic run in fifty ended in another state."}, "notes": ["The moments are spins alone, and a site's is that within a sphere whose radius is about 0.4 of its atom's shortest bond.", "In our tests on oxides, the gap in r²SCAN with a U missed measured ones by 0.5 eV on average, and was about as often too wide as too narrow.", "The nearest spins form triangles, whose three spins can't all be opposed. So a non-collinear order, which this search leaves out, may be lower.", "With a U, an order of the d orbitals can distort a crystal far more than it really does."], "caution": "Some of these results are doubtful; see the notes after them.", "values": {"magnetic_order": "antiferromagnetic", "kind_of_order_is_decided_in_this_method": true, "net_moment_μB_per_formula_unit": 0.0, "site_moments_μB": {"V": [1.53, -1.53]}, "list_of_orders": [{"order": "the ground state's order (spins opposed in 2/3 of the V–V pairs at 5.12 Å and all at 6.79 Å)", "energy_meV_per_magnetic_atom": -3.6}, {"order": "spins opposed in 2/3 of the V–V pairs at 5.12 Å and none at 6.79 Å", "energy_meV_per_magnetic_atom": -3.5}, {"order": "spins opposed in none of the V–V pairs at 5.12 Å and all at 6.79 Å", "energy_meV_per_magnetic_atom": 0.0}, {"order": "parallel spins", "energy_meV_per_magnetic_atom": 0}]}, "structure": {"cell": {"a": 8.865, "b": 5.116, "c": 6.794, "beta": 90.98}, "sites": [["La", "2a", 0, 0, 0], ["V", "2c", 0, 0, 0.5], ["P", "4i", 0.3337, 0, 0.2365], ["O", "4i", 0.1713, 0, 0.3073], ["O", "4i", 0.3324, 0, 0.0118], ["O", "8j", 0.0816, 0.2548, 0.6919]], "relaxed_in": "r²SCAN+U (U = 1 eV on V)", "starting_structure": "a calculated one from the Alexandria database"}, "ground_state": {"method": "r²SCAN+U", "program": "dft", "energy_above_hull_meV_per_atom": 44}, "notes_on_the_results": {"notes": ["By their coarse meshes of k-points, the list's energies can be several meV off.", "The crystal's relaxation began in space group P-3m1 with 12 atoms in the primitive cell, and didn't keep that symmetry.", "Spins are opposed in 2/3 of the V–V pairs at 5.12 Å and in all at 6.79 Å.", "This is the lowest state found from seven collinear starts. The list's distances and energies, per V, are from rougher runs with fewer k-points, on the structure relaxed from parallel spins. With the full k-points, and relaxed only where that promised a gain, this state lies 3.6 meV per V below parallel spins. Relaxing this order promised next to no gain, so its structure is the one to which the parallel start relaxed. The list leaves out the state without moments, which lies at +1949.", "The electrons with a U may settle in several states, and this is the lowest that a search found in this cell. The orbitals with a U have less symmetry than the starting structure, and the atoms were free to follow. A run that starts from free atoms' orbitals, with high parallel spins, ends instead in a metal. That lies 28 meV per atom above the lowest state that a search of the orbitals finds, with both on a starting guess that a learned potential had relaxed and DFT hadn't."]}}